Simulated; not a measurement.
{"formula": "Sn3O4", "space_group": "P2_1/c", "property": "point defect", "of": {"defect": "Cl on O's site", "site": ["O", "4e", 0.2313, 0.6802, 0.5028]}, "method": {"name": "r²SCAN+rVV10 supercell at one k-point, searched from several starting structures in PBEsol, relaxed in VASP, given its energies by single points in our DFT code, corrected for its size, and set against HSE06's band edges, with VASP's changes of energy in a larger supercell of 112 atoms", "program": "VASP 6.6.1 for the supercells' structures, with our DFT code for their energies, our DFT code for the band edges and the permittivity, and pydefect 0.10.1 for the correction", "known_error": "Twenty donors' levels were 0.15 eV from measured ones on average, but the seven deeper than 0.1 eV were 0.4 off and the worst 1.4; formation energies were 0.5 eV off for Schottky and Frenkel pairs, nearly all in halides, and a like calculation of neutral oxygen vacancies was 0.8 eV off; those tests had no larger supercell. All those tests but the oxygen vacancies' had VASP's energies for the supercells, and not our DFT code's. The cells weren't relaxed again in our DFT code, which would usually change the energies only slightly. A capture's relaxation and emission peak are more sensitive to that."}, "notes": ["The remaining notes are on the crystal's structure and ground state.", "The gap in r²SCAN+rVV10 is typically 20 to 30% too narrow, by our tests."], "structure": {"cell": {"a": 8.142, "b": 4.843, "c": 5.751, "beta": 94.85}, "sites": [["Sn", "2a", 0, 0, 0], ["Sn", "4e", 0.3263, 0.0018, 0.7091], ["O", "4e", 0.0965, 0.1975, 0.7245], ["O", "4e", 0.2313, 0.6802, 0.5028]], "relaxed_in": "r²SCAN+rVV10", "starting_structure": "a calculated one from the Materials Cloud three-dimensional crystals database, as copied in the data set Massive Atomic Diversity"}, "values": {"host_band_gap_eV": 2.49, "stable_charges": [1, 0, -1], "transition_levels": [{"charges": "+1/0", "above_valence_band_eV": 2.13, "below_conduction_band_eV": 0.35}, {"charges": "0/-1", "above_valence_band_eV": 2.42, "below_conduction_band_eV": 0.07}], "formation_energy_with_fermi_level_at_valence_band_top_eV": {"+1": -0.09, "0": 2.04, "-1": 4.47}, "formation_energy_with_fermi_level_in_mid_gap_eV": 1.15, "growth_for_these_energies": {"favours_the_defect": "most", "chemical_potentials_from_elements_at_0_K_eV": {"Cl": -1.83, "O": -2.93}, "in_equilibrium_with": ["the phases into which the crystal would decompose, in its place", "elemental Sn", "solid SnCl₂ from the Materials Project"]}, "unpaired_electrons": {"+1": 0, "0": 1, "-1": 0}, "capture_of_a_carrier": {"charge_before": 0, "captures": "hole", "zero_phonon_line_eV": 2.14, "relaxation_energy_eV": 0.45, "mean_phonon_energy_meV": 38, "huang_rhys_factor": null, "classical_barrier_to_nonradiative_capture_eV": null, "emission_peak_if_radiative_eV": 1.68, "emission_width_at_300_K_eV": 0.39}}, "ground_state": {"method": "r²SCAN+rVV10", "program": "our DFT code", "energy_above_hull_meV_per_atom": 25, "magnetic_order": "none"}, "notes_on_the_results": {"notes": ["Charges from +1 to −1 were calculated, in a supercell of 56 atoms whose images lie 9.7 Å apart. There, at one mean-value k-point, away from Γ, VASP relaxed 19 defect structures with PBEsol, and then, with r²SCAN+rVV10, the best at each charge that the defect held. A relaxation stops, often at its first step in the second functional, once it is predicted to gain under 4 meV more in the first or 8 meV in the second, and that gain is counted. One that runs out of steps may have up to 50 meV left. The size correction (after Kumagai and Oba) uses a static permittivity of 10.6 to 11.9 by axis. Each of two sites of O had its own search through the charges. The numbers here are for the site O2, on which the defect costs least in r²SCAN+rVV10, to within 0.05 eV, at a charge of 0.", "Aligned by the mean electrostatic potential, HSE06's valence-band top lies 0.27 eV below r²SCAN+rVV10's, and its conduction-band bottom 0.15 eV above r²SCAN+rVV10's, whose gap is 2.07 eV with the supercell's settings. These values leave out spin–orbit coupling, which hardly changes the ground state's gap. Unless it is said below, a deep level stays put while those edges move, so its depth changes by that edge's shift.", "The formation energies and levels are from single points in our DFT code with r²SCAN+rVV10, at the same k-point, on the structures that VASP relaxed: the perfect cell's and the defect's at charges of +1, 0 and −1, and also as the trapped electron distorts it. The elements' energies are our DFT code's too, as the chemical potentials are. The structures, the spins, the orbitals that decide which states count, the changes in the larger supercell and the relaxation that follows a capture are VASP's. So are r²SCAN's own gap and band edges above. Any other structure's energy is VASP's, plus the two codes' difference at the nearest of those charges.", "With r²SCAN+rVV10, VASP also relaxed the states that are stable or nearly so in a larger supercell, of 112 atoms whose images lie 12.7 Å apart, and corrected them likewise. That changed their energies by −0.01 eV at +1, −0.01 eV at 0, −0.05 eV at 0 with the electron trapped and +0.09 eV at −1. The results include those changes, while the structures, the relaxation that follows a capture and any other state's energy are the first cell's. Counting from the valence-band top, the first cell alone gave (+1/0) at 2.13 eV; (0/−1) at 2.32 eV. A still larger cell might move (0/−1) by up to as much again, either way.", "At a charge of +1, it has 3 Sn at 2.58 to 2.71 Å and 4 O at 2.83 to 3.11 Å, where O had 3 Sn at 2.07 to 2.11 Å and 4 O at 2.61 to 2.95 Å, and lies 0.5 Å off the site, and 2 Sn atoms have moved 0.6 to 0.8 Å away from the defect's site. At a charge of 0, with one unpaired electron and 45% of the atoms' spin on two Sn, it has 3 Sn at 2.54 to 2.73 Å and 3 O at 2.86 to 3.06 Å, where O had 3 Sn at 2.07 to 2.11 Å and 3 O at 2.61 to 2.95 Å, and lies 0.4 Å off the site, and 2 Sn atoms have moved 0.7 to 0.8 Å away from the defect's site. At a charge of −1, it has 3 Sn at 2.53 to 2.83 Å and 3 O at 2.88 to 3.05 Å, where O had 3 Sn at 2.07 to 2.11 Å and 3 O at 2.61 to 2.95 Å, and lies 0.4 Å off the site, and one Sn atom has moved 0.9 Å away from the defect's site.", "These energies put the crystal 25 meV per atom above its competing phases of other formulas, which is within the functional's error, so it is taken as level with them, which narrows the chemical potentials' range or fixes them.", "At a charge of 0 the defect can capture a hole from the valence-band top, which frees 2.14 eV. The atoms then move, by 3.7 amu^½ Å in mass-weighted distance, and give 0.45 eV to phonons, so the emission peaks at 1.68 eV. Of that relaxation, 0.15 eV is the correction for the cell's size, mostly for the ions' polarisation beyond it. The motion and its forces are only those within the cell. By the forces that set off that motion, the phonons' mean energy is 38 meV. That makes the band 0.31 eV wide at half its height in the cold, and 0.39 eV at 300 K. The classical barrier to capture and the Huang–Rhys factor are too sensitive to the small forces that were left on the initial structure to be given. Any error in HSE06's gap passes into these energies. Stiff modes rule the phonons' mean energy, so a Huang–Rhys factor made from it would be a lower bound. In our tests in GaN, this method's emission peaks were 0.15 to 0.9 eV too low.", "The levels on the other site are only for information, and are from r²SCAN+rVV10's energies in the first supercell, counted from HSE06's valence-band top. On O1 it costs 0.43 eV more in mid-gap, and has (+1/−1) at 2.31 eV.", "Cl₂ and O₂ are taken as no richer than at 1000 K and 1 bar, and all else is at 0 K. With the Fermi level less than 0.09 eV above the valence-band top its energy is below zero, so it would form until it had pushed the Fermi level back.", "The level (0/−1) lies inside r²SCAN's own conduction band, and would leave the gap if it moved with that edge to HSE06's. The level (0/−1) lies so near the conduction-band bottom that the charge −1 may not be stable. Only the nearest neighbours are listed, so longer bonds may be left out. An element's sites are numbered in the order in which the structure lists them. HSE06 often makes so wide a gap too narrow, by a few tenths of an eV or, in the widest, by over 2 eV, so levels may lie further from one edge or both than is given, and one just inside the true gap may be missed. The edges' error also passes into the formation energies of charged states, and of those with a shallow or localised carrier."]}, "run_times": {"this_property": ["Our DFT code, r²SCAN single point, 2 runs (14 atoms): 6 s (48 k-points) and 15 s (160 k-points) on 4 vCPUs.", "Our DFT code, r²SCAN single point with band energies, 4 runs (14 atoms): from 7 s (48 k-points, bands at 24 k-points) to 20 s (48 k-points, bands at 97 k-points) on 4 vCPUs, summing to 46 s.", "Our DFT code, HSE06 single point with band energies (14 atoms, 48 k-points, bands at 7 k-points): 1.8 min on 16 vCPUs (AMD EPYC).", "Our DFT code, r²SCAN DFPT Γ-point phonons, permittivity and Born charges with their ground state (14 atoms, 72 k-points, further k-points of its own for the field's response): 45 s on 16 vCPUs (AMD EPYC).", "pydefect, finite-size charge corrections, 33 runs: 2 to 4 s each on 4 vCPUs, summing to 93 s.", "Our DFT code, r²SCAN+rVV10 single point, 5 runs (56 atoms, 1 k-point): from 18 s (charged cell) to 43 s (spin-polarised) on 4 vCPUs (Intel Xeon), summing to 2.1 min.", "Our DFT code, r²SCAN+rVV10 single point with band energies, 2 runs (14 atoms, 80 k-points): 33 s (bands at 4 k-points) and 35 s (bands at 14 k-points) on 4 vCPUs (Intel Xeon).", "Its runs, timed or not, include those on the perfect crystal, and any on an element, but not those behind its hull of competing phases."]}}